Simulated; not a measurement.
{"formula": "CdSb", "space_group": "Pbca", "property": "the elastic constants, and the bulk, shear and Young's moduli", "method": {"name": "small strains, starting from the crystal as relaxed in r²SCAN+rVV10", "program": "our DFT code", "run_in": "r²SCAN+rVV10", "as_run": ["Our DFT code strained the relaxed crystal, in r²SCAN+rVV10."], "in_general": "The cell is strained slightly along each independent direction, its atoms are relaxed, and the elastic constants are read from the stresses, in the ground state's own method and magnetic order. The moduli are Hill's means for a dense polycrystal at 0 K. They say how a perfect crystal gives at first, and nothing of when it yields or breaks. Our DFT code, VASP or ABINIT gives the forces and stresses, and our own scripts fit the constants to them. Outside our DFT code they also relax the atoms, and they correct VASP's stress for its cutoff."}, "notes": ["Our DFT code strained the relaxed crystal, in r²SCAN+rVV10."], "structure": {"cell": {"a": 6.495, "b": 8.283, "c": 8.573}, "sites": [["Cd", "8c", 0.0457, 0.1207, 0.1334], ["Sb", "8c", 0.1398, 0.574, 0.8966]], "relaxed_in": "r²SCAN+rVV10", "starting_structure": "a measured one from the Crystallography Open Database"}, "values": {"bulk_modulus_in_GPa": 49, "shear_modulus_in_GPa": 22, "Young's_modulus_in_GPa": 57}, "notes_on_the_results": {"notes": ["Elastic constants in GPa (atoms relaxed under strains of about 1%, x along a and y in the plane of a and b): C₁₁ = 73.7, C₁₂ = 37.2, C₁₃ = 32.3, C₂₂ = 86.5, C₂₃ = 34.5, C₃₃ = 78.4, C₄₄ = 14.3, C₅₅ = 29.7, C₆₆ = 24.0.", "A polycrystal, by Hill's mean: bulk modulus 49.5 GPa, shear modulus 21.9 GPa, Young's modulus 57.2 GPa, Poisson's ratio 0.31."]}, "run_times": {"this_calculation": ["Our DFT code, r²SCAN+rVV10 relaxation in a fixed cell for the elastic constants, 6 runs (16 atoms, 704 k-points): from 4.0 min (5 steps) to 11 min (6 steps) on 16 vCPUs, summing to 41 min."]}}